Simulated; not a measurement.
{"material": "Au(111) on KCl(110) (rock salt structure)", "family": "metal films on oxides and halides", "design": {"metal": "Au(111)", "substrate": "KCl(110)"}, "interface": "Au(111) on KCl(110) (rock salt structure)", "metal_structure": "fcc", "model": "A clean film on a clean face, at 0 K. It is strained to a common cell with at least six of its atoms to a layer, and never to a smaller one or a multiple of that, even where the two lattices match, so it usually meets the face at many different sites. The work of adhesion is the work to part them, or twice the metal's surface energy if that is less. The contact angle follows from it by the Young–Dupré equation.", "method": "r²SCAN+rVV10 with PAW at 450 eV, in the DFT code. The learned potential PET-MAD searched for the face's reconstruction and the film's placing, and DFT relaxed the lowest that it found, with the ceramic's lower half held and the film's outer layers rigid. There is no dipole correction. Each material's crystal and surface energy, and an insulator's band edges, were calculated once beforehand, and aren't among this design's timed runs.", "check_against_measurements": {"summary": "The work of adhesion was compared with published wetting, mostly read at second hand (Harding 1970, Ogino 1973, Li 1992, Gladkikh 2015, and others). Nearly all is of liquid drops, whose works were divided by 0.78, the median ratio of the liquids' measured tensions to the calculated surface energies. On 46 pairs, changes were 0.73 J/m² off, against 0.84 for predicting none, but changes of substrate alone were no better than predicting none, and Fe, Co and Ni on silica came out about 1 J/m² too low. So the least change is supported only for a change of metal. A single contact angle, fitted to all pairs, does better, at 0.60. Pairs that reacted in the laboratory were left out, though some are allowed here, such as Ti on MgO. The angle was not scored, and the height and the barrier are unchecked. Three pairs that were found later, on Y₂O₃ and BaTiO₃, were missed by 0.4 to 0.6 J/m², and leave those figures nearly as they are. Only 16 of the listed crystals were compared, so the rest are unchecked, as are films of Sb, Bi and compounds.", "properties": {"work of adhesion": {"bar": "missed, with an error in a change of 0.73 J/m² where at most 0.45 was allowed, and 73% of signs right where 80% were needed", "least_change_taken_as_resolved": "0.8 J/m²"}}, "failed": {"a work of adhesion's change between two substrates": "an error in a change of 0.68 J/m², against a bar of 0.45 and 0.60 for predicting no change"}}, "work_of_adhesion_J_per_m2": 0.41, "work_to_part_J_per_m2": 0.41, "work_to_part_before_sides_relax_J_per_m2": 0.43, "work_to_part_by_PET_MAD_J_per_m2": 0.18, "given_back_as_sides_relax_J_per_m2": {"film": 0.01, "ceramic": 0.01}, "contact_angle_degrees": 132, "metal_surface_energy_J_per_m2": 1.22, "ceramic_surface_energy_mean_of_both_faces_J_per_m2": 0.36, "first_layer_above_highest_ceramic_atom_angstrom": 2.96, "first_layer_to_nearest_ceramic_atom": {"Au–K": {"least_angstrom": 3.22, "mean_angstrom": 3.79, "film_atoms": 15, "film_atoms_near_the_least": 5, "near_means_within_angstrom": 0.35}, "Au–Cl": {"least_angstrom": 2.89, "mean_angstrom": 3.69, "film_atoms": 15, "film_atoms_near_the_least": 4, "near_means_within_angstrom": 0.35}}, "in_the_top_angstrom_of_a_cell_of_the_bare_face": "1 Cl and 1 K", "area_angstrom2": 110.0, "film_principal_strains": [0.0138, -0.0067], "angle_as_laid_between_film_shortest_in_plane_bond_and_face_shortest_repeat_degrees": 25.2, "k_mesh": [4, 2, 1], "electron_barrier_with_HSE06_edges_eV": 3.59, "ceramic_HSE06_gap_on_its_mesh_eV": 6.6, "barrier_range_over_the_middle_atoms_eV": 0.41, "barrier_definition": "The bulk's HSE06 conduction edge, lined up on the electrostatic potential at the slab's middle atoms, less the slab's r²SCAN+rVV10 Fermi level. The range is the span of those atoms' line-ups. That span is between single sites of a thin, relaxed slab, and isn't the mean's error. In 173 test designs the innermost atoms alone moved the mean by at most about 0.25 eV.", "bulk_HSE06_and_r2SCAN_edges_seconds_on_16_CPUs": 6, "structure_relaxed_by_PET_MAD": {"cell_angstrom": [[4.409, 6.235, 0.0], [-13.227, 6.235, 0.0], [0.0, 0.0, 27.883]], "elements": ["K", "K", "K", "K", "Cl", "Cl", "Cl", "Cl", "K", "K", "K", "K", "Cl", "Cl", "Cl", "Cl", "K", "K", "K", "K", "Cl", "Cl", "Cl", "Cl", "K", "K", "K", "K", "Cl", "Cl", "Cl", "Cl", "Au", "Au", "Au", "Au", "Au", "Au", "Au", "Au", "Au", "Au", "Au", "Au", "Au", "Au", "Au", "Au", "Au", "Au", "Au", "Au", "Au", "Au", "Au", "Au", "Au", "Au", "Au", "Au", "Au", "Au", "Au", "Au", "Au", "Au", "Au", "Au", "Au", "Au", "Au", "Au", "Au", "Au", "Au", "Au", "Au", "Au", "Au", "Au", "Au", "Au", "Au", "Au", "Au", "Au", "Au", "Au", "Au", "Au", "Au", "Au"], "positions_angstrom": [[-6.615, 9.35, 5.544], [-2.206, 9.35, 5.544], [-11.024, 9.35, 5.544], [-2.206, 3.114, 5.544], [-6.611, 6.231, 5.5], [-2.202, 6.231, 5.5], [-11.02, 6.231, 5.5], [2.207, 6.231, 5.5], [-8.818, 6.235, 7.645], [-4.409, 6.235, 7.645], [0.0, 0.0, 7.645], [0.0, 6.235, 7.645], [-8.818, 9.353, 7.645], [-4.409, 9.353, 7.645], [-0.0, 3.118, 7.645], [-4.409, 3.118, 7.645], [-6.612, 9.353, 9.943], [-6.619, 3.121, 9.943], [2.209, 3.118, 9.95], [-2.208, 3.12, 9.95], [-6.607, 6.236, 9.91], [-2.199, 6.234, 9.896], [-11.018, 6.241, 9.906], [2.209, 6.239, 9.894], [-8.81, 6.224, 12.044], [-4.383, 6.238, 12.036], [-13.227, 6.223, 12.023], [0.009, 6.236, 12.012], [-8.811, 9.361, 12.129], [-4.412, 9.344, 12.114], [-0.003, 3.128, 12.15], [-4.421, 3.112, 12.14], [-13.504, 12.569, 15.236], [-13.791, 15.484, 15.116], [-10.852, 11.333, 15.164], [-11.146, 14.218, 15.171], [-15.849, 10.917, 15.166], [-8.203, 10.063, 15.129], [-8.488, 12.975, 15.229], [-13.199, 9.652, 15.114], [-5.557, 8.829, 15.132], [-5.865, 11.743, 15.174], [-10.554, 8.401, 15.16], [-2.912, 7.572, 15.165], [-3.21, 10.493, 15.154], [-7.899, 7.158, 15.196], [-5.283, 5.927, 15.213], [-14.174, 11.0, 17.606], [-14.474, 13.94, 17.614], [-11.542, 9.768, 17.577], [-11.816, 12.68, 17.63], [-12.13, 15.591, 17.585], [-8.891, 8.527, 17.605], [-9.178, 11.417, 17.614], [-9.477, 14.352, 17.607], [-6.239, 7.284, 17.627], [-6.54, 10.179, 17.582], [-6.821, 13.096, 17.633], [-3.588, 6.029, 17.624], [-3.897, 8.94, 17.594], [-4.18, 11.84, 17.619], [-1.537, 10.589, 17.595], [-14.854, 9.476, 20.016], [-15.148, 12.386, 20.016], [-12.209, 8.229, 20.016], [-12.503, 11.139, 20.016], [-12.797, 14.049, 20.016], [-9.564, 6.982, 20.016], [-9.858, 9.892, 20.016], [-10.151, 12.802, 20.016], [-6.918, 5.735, 20.016], [-7.212, 8.645, 20.016], [-7.506, 11.555, 20.016], [-4.273, 4.488, 20.016], [-4.567, 7.398, 20.016], [-4.861, 10.308, 20.016], [-2.215, 9.061, 20.016], [-13.483, 12.525, 22.383], [-13.776, 15.434, 22.383], [-10.837, 11.278, 22.383], [-11.131, 14.187, 22.383], [-15.834, 10.862, 22.383], [-8.192, 10.03, 22.383], [-8.486, 12.94, 22.383], [-13.189, 9.615, 22.383], [-5.546, 8.784, 22.383], [-5.84, 11.693, 22.383], [-10.543, 8.368, 22.383], [-2.901, 7.536, 22.383], [-3.195, 10.446, 22.383], [-7.898, 7.121, 22.383], [-5.253, 5.874, 22.383]]}, "structure_relaxed_by_DFT": {"cell_angstrom": [[4.409, 6.235, 0.0], [-13.227, 6.235, 0.0], [0.0, 0.0, 27.883]], "elements": ["K", "K", "K", "K", "Cl", "Cl", "Cl", "Cl", "K", "K", "K", "K", "Cl", "Cl", "Cl", "Cl", "K", "K", "K", "K", "Cl", "Cl", "Cl", "Cl", "K", "K", "K", "K", "Cl", "Cl", "Cl", "Cl", "Au", "Au", "Au", "Au", "Au", "Au", "Au", "Au", "Au", "Au", "Au", "Au", "Au", "Au", "Au", "Au", "Au", "Au", "Au", "Au", "Au", "Au", "Au", "Au", "Au", "Au", "Au", "Au", "Au", "Au", "Au", "Au", "Au", "Au", "Au", "Au", "Au", "Au", "Au", "Au", "Au", "Au", "Au", "Au", "Au", "Au", "Au", "Au", "Au", "Au", "Au", "Au", "Au", "Au", "Au", "Au", "Au", "Au", "Au", "Au"], "positions_angstrom": [[-6.615, 9.35, 5.544], [-2.206, 9.35, 5.544], [-11.024, 9.35, 5.544], [-2.206, 3.114, 5.544], [-6.611, 6.231, 5.5], [-2.202, 6.231, 5.5], [-11.02, 6.231, 5.5], [2.207, 6.231, 5.5], [-8.818, 6.235, 7.645], [-4.409, 6.235, 7.645], [0.0, 0.0, 7.645], [0.0, 6.235, 7.645], [-8.818, 9.353, 7.645], [-4.409, 9.353, 7.645], [0.0, 3.118, 7.645], [-4.409, 3.118, 7.645], [-6.614, 9.358, 9.978], [-6.633, 3.123, 9.982], [2.212, 3.126, 9.992], [-2.218, 3.125, 9.996], [-6.61, 6.237, 9.954], [-2.199, 6.233, 9.948], [-11.022, 6.251, 9.953], [2.208, 6.247, 9.948], [-8.816, 6.24, 12.096], [-4.393, 6.252, 12.09], [-13.227, 6.238, 12.083], [0.01, 6.247, 12.073], [-8.799, 9.383, 12.21], [-4.433, 9.357, 12.195], [-0.007, 3.145, 12.239], [-4.457, 3.12, 12.23], [-13.49, 12.584, 15.279], [-13.782, 15.498, 15.117], [-10.85, 11.347, 15.194], [-11.139, 14.226, 15.204], [-15.841, 10.937, 15.204], [-8.207, 10.074, 15.137], [-8.486, 12.983, 15.274], [-13.2, 9.665, 15.111], [-5.553, 8.841, 15.154], [-5.859, 11.759, 15.208], [-10.556, 8.407, 15.195], [-2.902, 7.583, 15.205], [-3.205, 10.509, 15.188], [-7.895, 7.165, 15.238], [-5.269, 5.943, 15.252], [-14.169, 11.001, 17.575], [-14.47, 13.958, 17.581], [-11.545, 9.776, 17.54], [-11.814, 12.688, 17.606], [-12.13, 15.6, 17.549], [-8.89, 8.54, 17.571], [-9.177, 11.417, 17.582], [-9.475, 14.367, 17.574], [-6.237, 7.298, 17.596], [-6.541, 10.185, 17.544], [-6.82, 13.105, 17.607], [-3.585, 6.038, 17.6], [-3.896, 8.952, 17.563], [-4.18, 11.846, 17.591], [-1.531, 10.593, 17.562], [-14.858, 9.457, 19.905], [-15.152, 12.367, 19.905], [-12.213, 8.21, 19.905], [-12.507, 11.12, 19.905], [-12.801, 14.029, 19.905], [-9.568, 6.963, 19.905], [-9.862, 9.873, 19.905], [-10.155, 12.782, 19.905], [-6.922, 5.716, 19.905], [-7.216, 8.626, 19.905], [-7.51, 11.535, 19.905], [-4.277, 4.469, 19.905], [-4.571, 7.378, 19.905], [-4.865, 10.288, 19.905], [-2.219, 9.041, 19.905], [-13.487, 12.505, 22.272], [-13.78, 15.415, 22.272], [-10.841, 11.258, 22.272], [-11.135, 14.168, 22.272], [-15.838, 10.842, 22.272], [-8.196, 10.011, 22.272], [-8.49, 12.921, 22.272], [-13.193, 9.595, 22.272], [-5.55, 8.764, 22.272], [-5.844, 11.674, 22.272], [-10.547, 8.348, 22.272], [-2.905, 7.517, 22.272], [-3.199, 10.427, 22.272], [-7.902, 7.101, 22.272], [-5.257, 5.854, 22.272]]}, "run_times": ["search of a film's placings with PET-MAD (92 atoms): 24 s on 16 vCPUs (Intel Xeon).", "r²SCAN+rVV10 relaxation of a slab, 5 runs (32 to 92 atoms): 34 to 214 s each on 16 vCPUs (AMD EPYC, Intel Xeon).", "r²SCAN+rVV10 levels of a slab (92 atoms): 104 s on 16 vCPUs (Intel Xeon)."]}